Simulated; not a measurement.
{"formula": "Ga4SiO8", "space_group": "C2/m", "property": "point defect", "of": {"defect": "Cl on O's site", "site": ["O", "4i", 0.3544, 0, 0.5367]}, "method": {"name": "HSE06 supercell at one k-point, with the atoms held where r²SCAN left them after a search in PBEsol, and corrected for its size", "program": "VASP 6.6.1, with our DFT code for the band gap and the permittivities, and pydefect 0.10.1 for the correction"}, "notes": ["Only the nearest neighbours are listed, so longer bonds may be left out.", "The remaining notes are on the crystal's structure and ground state.", "The gap in r²SCAN is typically 20 to 30% too narrow, by our tests."], "caution": "Some of these results are doubtful; see the notes after them.", "values": {"host_band_gap_eV": 4.59, "stable_charges": [1, 0, -1], "transition_levels": [{"charges": "+1/0", "above_valence_band_eV": 3.79, "below_conduction_band_eV": 0.8}, {"charges": "0/-1", "above_valence_band_eV": 4.18, "below_conduction_band_eV": 0.41}]}, "structure": {"cell": {"a": 12.291, "b": 2.942, "c": 9.311, "beta": 126.2}, "sites": [["Ga", "4i", 0.2435, 0, 0.6434], ["Ga", "4i", 0.461, 0, 0.2774], ["Si", "2a", 0, 0, 0], ["O", "4i", 0.1156, 0, 0.7031], ["O", "4i", 0.1523, 0, 0.2066], ["O", "4i", 0.3544, 0, 0.5367], ["O", "4i", 0.4447, 0, 0.0681]], "relaxed_in": "r²SCAN", "starting_structure": "a calculated one from the Alexandria database"}, "ground_state": {"method": "r²SCAN", "program": "our DFT code", "energy_above_hull_meV_per_atom": 65, "magnetic_order": "none"}, "notes_on_the_results": {"notes": ["Charges from +1 to −1 were calculated, in a supercell of 78 atoms whose images lie 9.6 Å apart. There, at one mean-value k-point, away from Γ, VASP relaxed 13 defect structures with PBEsol, and then, with r²SCAN, the best at each charge that the defect held. A relaxation stops, often at its first step in the second functional, once it is predicted to gain under 4 meV more in the first or 8 meV in the second, and that gain is counted. One that runs out of steps may have up to 50 meV left. The size correction (after Kumagai and Oba) uses a static permittivity of 8.8 to 12.5 by axis. Of three sites it is on the one that is lowest at a charge of +1, by 0.36 and 1.30 eV in PBEsol. Its other charges were started only there, and on another site its levels may differ. Of the four sites that O has, only three were calculated.", "VASP then ran HSE06 on three of the defect's structures and on the perfect cell, with the atoms held. Those are the states that were stable in r²SCAN or might become so, and the hybrid hasn't tested any other charge. The valence-band top is the perfect cell's highest level, moved by r²SCAN's step from its k-point to the true top, and the gap of 4.6 eV is HSE06's by our DFT code.", "As the Fermi level rises through the gap, the defect's charge goes from +1 to 0, then −1. (+1/0) lies 3.79 eV above the valence-band top and 0.80 eV below the conduction-band bottom. (0/−1) lies 4.18 eV above the valence-band top and 0.41 eV below the conduction-band bottom.", "Counting from the valence-band top, the study from r²SCAN's energies, in the same gap, has (+1/0) at 3.65 eV; (0/−1) at 4.09 eV.", "At a charge of +1, it has 4 Ga at 2.32 to 2.80 Å, where O had 4 Ga at 1.87 to 2.11 Å, and lies 0.4 Å off the site, and one Ga atom has moved 1.3 Å away from the defect's site. At a charge of 0, with one unpaired electron and 56% of the atoms' spin on one Ga, it has 3 Ga at 2.31 to 2.46 Å and 1 O at 2.80 Å, where O had 4 Ga at 1.87 to 2.11 Å and 1 O at 2.98 Å (of which 1 Ga is now 3.11 Å away), and lies 0.4 Å off the site, and one Ga atom has moved 1.6 Å away from the defect's site. At a charge of −1, it has 3 Ga at 2.34 to 2.48 Å and 3 O at 2.76 to 2.86 Å, where O had 4 Ga at 1.87 to 2.11 Å and 2 O at 3.00 Å (of which 1 Ga is now 3.32 Å away), and lies 0.4 Å off the site, and one Ga atom has moved 1.8 Å away from the defect's site.", "HSE06 often makes so wide a gap too narrow, by a few tenths of an eV or, in the widest, by over 2 eV, so levels may lie further from one edge or both than is given, and one just inside the true gap may be missed."], "on_the_method": {"known_error": "Twenty donors' levels were 0.13 eV from measured ones on average, but the eight deeper than 0.1 eV were 0.3 off and the worst 1.2."}}, "run_times": {"this_property": ["Our DFT code, r²SCAN single point (13 atoms, 81 k-points): 6 s on 4 vCPUs (AMD EPYC).", "Our DFT code, HSE06 single point with band energies (13 atoms, 48 k-points, bands at 1 k-point): 34 s on 16 vCPUs (AMD EPYC).", "Our DFT code, r²SCAN single point with band energies (13 atoms, 144 k-points, bands at 4 k-points): 9 s on 4 vCPUs (AMD EPYC).", "Our DFT code, r²SCAN DFPT Γ-point phonons, permittivity and Born charges with their ground state (13 atoms, 81 k-points, further k-points of its own for the field's response): 24 s on 16 vCPUs (AMD EPYC).", "pydefect, finite-size charge corrections, 14 runs: 2 to 3 s each on 4 vCPUs (AMD EPYC), summing to 34 s.", "Its runs, timed or not, include those on the perfect crystal, and the semilocal search for the defect's structures."]}}